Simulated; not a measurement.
{"formula": "Cu2ZnGeSe2S2", "space_group": "Pmn2_1", "property": "electronic permittivity and Born charges", "method": {"name": "HSE06 perturbation theory, with the ions held, on the structure from r²SCAN", "program": "dft", "known_error": "In our tests of HSE06 on 19 crystals without moments, the electronic permittivity was typically 2% from the measured one, and at worst 35% too low."}, "notes": ["The indices and the reflectance, at normal incidence, hold well below the gap and above the vibrations, and the polarisability is by Clausius and Mossotti's relation. A single permittivity is a mean over directions, and the single index and the reflectance follow from the mean electronic permittivity. The principal indices are listed lowest first, and the birefringence is their spread.", "Tensors have x along a and y in the plane of a and b, and a Born tensor is that of the atom at its site's listed position, with a row for each direction of the field. An element's sites are numbered in the structure's order.", "The structure's stability wasn't tested in HSE06.", "The remaining notes are on the crystal's structure and ground state.", "r²SCAN puts Cu's and Ag's filled d levels too high, so such a compound's gap is typically 0.6 to 1.1 eV too narrow, and can close."], "caution": "Some of these results are doubtful; see the notes after them.", "structure": {"cell": {"a": 7.672, "b": 6.646, "c": 6.309}, "sites": [["Cu", "4b", 0.249, 0.1895, 0], ["Zn", "2a", 0, 0.3541, 0.485], ["Ge", "2a", 0, 0.6616, 0.9889], ["Se", "4b", 0.2479, 0.8385, 0.1195], ["S", "2a", 0, 0.3431, 0.1126], ["S", "2a", 0, 0.6768, 0.6288]], "relaxed_in": "r²SCAN", "starting_structure": "a calculated one from the Materials Project"}, "values": {"electronic_permittivity": 7.15, "refractive_index": 2.67, "principal_refractive_indices": [2.659, 2.662, 2.698], "birefringence": 0.04, "reflectance_below_the_gap": 0.207, "electronic_polarisability_Å3_per_formula_unit": 25.8, "electronic_permittivity_tensor": [[7.07, 0, 0], [0, 7.09, 0], [0, 0, 7.28]], "born_charges_e": [{"site": "Cu", "mean": 0.75, "tensor": [[0.57, -0.05, 0.05], [0.05, 0.85, 0], [-0.09, -0.13, 0.84]]}, {"site": "Zn", "mean": 2.09, "tensor": [[2.29, 0, 0], [0, 1.84, -0.22], [0, 0.26, 2.14]]}, {"site": "Ge", "mean": 2.72, "tensor": [[2.75, 0, 0], [0, 2.52, 0.01], [0, -0.03, 2.88]]}, {"site": "Se", "mean": -1.47, "tensor": [[-2.09, -0.04, -0.01], [-0.04, -1.16, -0.18], [-0.08, -0.06, -1.17]]}, {"site": "S1", "mean": -1.72, "tensor": [[-1.0, 0, 0], [0, -2.01, 0.66], [0, 0.38, -2.13]]}, {"site": "S2", "mean": -1.66, "tensor": [[-1.0, 0, 0], [0, -1.73, -0.35], [0, -0.58, -2.24]]}]}, "ground_state": {"method": "r²SCAN", "program": "dft", "energy_above_hull_meV_per_atom": 7, "magnetic_order": "none"}, "notes_on_the_results": {"notes": ["Those differ slightly, which adds to the error of any difference between the runs, and can by itself fail a check.", "The field's first k-mesh was too coarse, so HSE06's response is from a finer one.", "Where the gap without exact exchange is narrow or closed, as it is here, HSE06's electronic permittivity can be far off.", "The remaining notes are on the crystal's structure and ground state.", "Learned potentials relaxed some other structures of this formula and put them higher, and DFT didn't calculate them, so one may still be lower."]}, "run_times": {"this_property": ["HSE06 single point (16 atoms, 36 k-points): 39 s on 16 vCPUs (AMD EPYC).", "HSE06 DFPT permittivity and Born charges with their ground state (16 atoms, 36 k-points): 22 min on 32 vCPUs (AMD EPYC).", "r²SCAN DFPT permittivity and Born charges with their ground state (16 atoms, 36 k-points): 3.3 min on 16 vCPUs (AMD EPYC).", "r²SCAN DFPT permittivity and Born charges with their ground state (16 atoms, 120 k-points, further k-points of its own for the field's response): 2.3 min on 16 vCPUs (AMD EPYC).", "HSE06 DFPT permittivity and Born charges with their ground state (16 atoms, 108 k-points, further k-points of its own for the field's response): 9.7 min on 32 vCPUs (AMD EPYC).", "Together these used 19 vCPU-hours."]}}